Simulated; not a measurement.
{"formula": "Sr2Mg5As3N2", "space_group": "I4/mmm", "property": "relaxed structure and formation energy", "method": {"name": "r²SCAN", "program": "dft", "known_error": "On compounds other than oxides and halides in our tests, it missed measured formation enthalpies by 0.06 eV per atom and volumes by 1.6% on average. Its competing phases and elements may have used any of our builds. Put on one zero, their energies agreed within 0.13 meV per atom in nine of ten, but about one magnetic run in fifty ended in another state."}, "notes": ["A learned potential took the relaxation's first steps, and DFT finished it. No distortion of lower symmetry was looked for, except any that an order of spins or orbitals brings, so the crystal may be unstable against one.", "The hull is built from a list of measured and predicted phases of these elements, in the same method. Most of those were relaxed by a learned potential and then loosely by DFT, which in a few left the potential's cell as it was.", "The states at the Fermi level are averaged over about 0.1 eV.", "A label such as Mg1 counts that element's sites, in the structure's order.", "The formation energy is relative to fcc Sr (ferromagnetic in r²SCAN, unlike the real metal; the moments lower that metal by about 8 meV per Sr atom), hcp Mg, black As (not its usual form) and N₂ molecules.", "Our list of phases has no other structure of this formula, so none was compared."], "values": {"formation_energy_eV_per_atom": -0.98, "energy_above_hull_meV_per_atom": 103, "cohesive_energy_eV_per_atom": 3.51, "band_gap_eV": 0.0, "states_at_fermi_level_per_eV_per_atom": 0.35, "unenhanced_sommerfeld_coefficient_mJ_per_K2_per_mol_of_atoms": 0.81, "density_g_per_cm3": 4.06, "volume_Å3_per_atom": 18.75, "magnetic_order": "none", "dimensions_of_bonding": 3, "is_polar": false, "nearest_neighbours_Å": {"Mg–N": 2.06, "Sr–N": 2.66, "Mg–As": 2.93}, "neighbours": {"Sr": "1 N at 2.66 Å, 5 As (4 at 3.09 and 1 at 3.36 Å) and 4 Mg at 3.36 Å [SrNAs₅ octahedron, angles 79 to 101°]", "Mg1": "2 N at 2.06 Å (180° apart), 8 Mg at 3.03 Å and 4 As at 3.03 Å [MgN₂As₄ octahedron, uneven bonds]", "Mg2": "2 N at 2.15 Å (176° apart), 4 As (2 at 2.93 and 2 at 3.03 Å) and 6 Mg at 3.03 Å [MgN₂As₄ octahedron, angles 88 to 94°]", "As1": "12 Mg at 3.03 Å", "As2": "4 Mg at 2.93 Å and 5 Sr (4 at 3.09 and 1 at 3.36 Å)", "N": "5 Mg (1 at 2.06 and 4 at 2.15 Å) and 1 Sr at 2.66 Å"}, "lowest_mixture_of_other_formulas": [{"formula": "Mg3N2", "space_group": "Ia-3", "share_of_atoms": 0.417, "formation_energy_eV_per_atom": -0.922, "structure_is_from": "the Materials Project"}, {"formula": "SrMg2As2", "space_group": "P-3m1", "share_of_atoms": 0.417, "formation_energy_eV_per_atom": -1.161, "structure_is_from": "the Materials Project"}, {"formula": "SrAs", "space_group": "P-62m", "share_of_atoms": 0.167, "formation_energy_eV_per_atom": -1.291, "structure_is_from": "the Materials Project"}], "energy_above_that_mixture_meV_per_atom": 103}, "structure": {"cell": {"a": 4.291, "c": 24.436}, "sites": [["Sr", "4e", 0, 0, 0.1934], ["Mg", "2a", 0, 0, 0], ["Mg", "8g", 0, 0.5, 0.0876], ["As", "2b", 0, 0, 0.5], ["As", "4e", 0, 0, 0.331], ["N", "4e", 0, 0, 0.0844]], "relaxed_in": "r²SCAN", "before_relaxation": {"source": "a calculated one from the Alexandria database", "space_group": "I4/mmm", "cell": {"a": 4.321, "c": 24.652}, "sites": [["Sr", "4e", 0, 0, 0.1931], ["Mg", "2a", 0, 0, 0], ["Mg", "8g", 0, 0.5, 0.0874], ["As", "2b", 0, 0, 0.5], ["As", "4e", 0, 0, 0.3303], ["N", "4e", 0, 0, 0.0845]]}}, "notes_on_the_results": {"notes": ["Through its 5 As and 1 N, Sr shares faces with 4 Mg, edges with 8 Sr, and corners with 4 Sr (Sr–As–Sr 158°) and 13 Mg. Through its 4 As and 2 N, Mg1 shares faces with 8 Mg, edges with 4 Mg, and corners with 2 Sr and 20 Mg (Mg–As–Mg 120 to 180°). Through its 4 As and 2 N, Mg2 shares faces with 2 Sr and 6 Mg, edges with 3 Mg, and corners with 6 Sr and 12 Mg (Mg–N/As–Mg 120 to 180°).", "No moments survive from a start with parallel spins."]}, "run_times": {"relaxation_and_ground_state": ["The learned potential PET-MAD, first guess at the structure, which DFT may not use (12 atoms): 14 s on 4 vCPUs (AMD EPYC).", "r²SCAN single point, 4 runs (12 atoms): from 6 s (128 k-points, light settings) to 18 s (400 k-points) on 4 vCPUs (AMD EPYC), summing to 47 s.", "r²SCAN relaxation (12 atoms, 243 k-points, 4 steps): 7 s on 16 vCPUs (AMD EPYC).", "r²SCAN single point with band energies (12 atoms, 243 k-points, bands at 127 k-points): 9 s on 16 vCPUs (AMD EPYC).", "Together these used 8.3 vCPU-minutes."]}}